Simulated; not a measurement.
{"formula": "CaMg2Ag", "space_group": "Cmcm", "property": "surface energy and work function", "of": {"face": "(1 0 0)", "termination": "CaMg2Ag, with CaMg2Ag at 2.22 Å beneath it as cut"}, "method": {"name": "r²SCAN on a slab", "program": "dft", "known_error": "In our r²SCAN tests, work functions were 0.2 eV too low on average and up to 0.7 (37 faces of 16 crystals), and five elements' mean surface energies within 21% of measurement; compounds' are untested."}, "notes": ["The surface stress is rough: in our test on one face of a metal, it went from 0.8 to 1.9 N/m with the mesh and the thickness.", "The cut breaks 18.0 Ca–Mg (3.53 to 3.54 Å), 9.0 Mg–Ag (2.87 Å), 4.5 Ca–Ag (3.18 Å) and 4.5 Mg–Mg (3.20 Å) bonds per nm², for the two new faces together.", "The slab is bare and stoichiometric. A learned potential (PET-OMat) chose its cut and starting positions, from which r²SCAN relaxed it. A reconstruction may have been missed, and no other thickness was tried."], "values": {"surface_energy_J_per_m2": 0.81, "work_function_eV": 3.35, "tensile_surface_stress_averaged_over_directions_N_per_m": 0.6, "outer_atoms_move_out_from_slab_middle_A": {"Ca": -0.07, "Mg": -0.07, "Ag": -0.1}}, "structure": {"cell": {"a": 4.433, "b": 10.698, "c": 8.326}, "sites": [["Ca", "4c", 0, 0.0573, 0.25], ["Mg", "8f", 0, 0.3484, 0.0566], ["Ag", "4c", 0, 0.7699, 0.25]], "relaxed_in": "r²SCAN", "starting_structure": "a calculated one from the Open Quantum Materials Database", "slab": {"atoms": 40, "thickness_A": 11.1, "surface_cell": {"a": 8.33, "b": 10.7, "gamma": 90.0}}}, "ground_state": {"method": "r²SCAN", "program": "dft", "energy_above_hull_meV_per_atom": 0, "magnetic_order": "none"}, "run_times": {"this_property": ["The learned potential PET-OMat, first guess at the structure, which DFT may not use (8 atoms): 8 s on 4 vCPUs (Intel Xeon).", "The learned potential PET-OMat, screening and relaxations of candidate slabs, 3 runs (at most 112 atoms): from 40 s (1 face) to 2.2 min (13 faces) on 16 vCPUs, summing to 3.9 min.", "r²SCAN relaxation in a fixed cell, 3 runs (cell with vacuum, 4 steps): from 28 s (16 atoms, 81 k-points) to 1.7 min (40 atoms, 20 k-points) on 16 vCPUs (Intel Xeon), summing to 3.0 min.", "r²SCAN single point, 6 runs: from 16 s (8 atoms, 1,260 k-points) to 67 s (40 atoms, 42 k-points, cell with vacuum) on 16 vCPUs (Intel Xeon), summing to 2.9 min.", "Together these used 2.6 vCPU-hours.", "These runs were for 3 cuts of its faces together."]}}